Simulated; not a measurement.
{"formula": "Ba2Pt6GeB", "space_group": "R-3m", "property": "Bader charges", "method": {"name": "r²SCAN, with Bader's analysis of the density", "program": "our DFT code", "known_error": "In our tests on over 100 crystals, our DFT code's and VASP's mean charges of an element differed by 0.01 e in the median, and by about 0.3 e at most, in perchlorates, where our DFT code's match a calculation with all the electrons."}, "notes": ["A Bader charge is not an oxidation state: in a salt it's usually smaller, and in an alloy it also counts how the atoms share the space.", "Our own script averages the atoms' charges, and gives any maximum of the density on a bond between two like atoms of a non-metal or metalloid to those atoms.", "Electrons between the atoms, as in an electride, count as an atom's unless the density has a maximum there.", "The values leave out spin–orbit coupling."], "structure": {"cell": {"a": 6.068, "c": 18.249}, "sites": [["Ba", "6c", 0, 0, 0.2856], ["Pt", "18h", 0.1513, 0.8487, 0.1104], ["Ge", "3a", 0, 0, 0], ["B", "3b", 0, 0, 0.5]], "relaxed_in": "r²SCAN", "starting_structure": "a calculated one from the Alexandria database"}, "values": {"mean_charges_e": {"Ba": 1.33, "Pt": -0.54, "Ge": 0.41, "B": 0.2}, "mean_basin_volumes_Å3": {"Ba": 22.9, "Pt": 21.1, "Ge": 15.0, "B": 6.5}}, "ground_state": {"method": "r²SCAN", "program": "our DFT code", "energy_above_hull_meV_per_atom": 23, "magnetic_order": "none"}, "run_times": {"this_property": ["Our DFT code, r²SCAN single point with Bader charges (10 atoms, 448 k-points): 50 s on 4 vCPUs (AMD EPYC)."]}}